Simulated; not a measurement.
{"material": "amorphous B₂O₃ on monolayer MoTe₂", "family": "amorphous insulators on monolayer channels", "design": {"channel": "MoTe2", "host": "B", "guest": null, "share": 0.3, "nitrogen": 0}, "what": "one periodic stack of amorphous B₂O₃ and monolayer MoTe₂, with two interfaces", "formula": "Mo12B72H8O112Te24", "method": "A stack is periodic, with one perfect trigonal prismatic sheet of 12 formula units between the two faces of a film of the insulator. The film was melted and quenched alone by the learned potential PET-MAD, with every mass set to 25 u, and four hydrogens on each face, which extra anions balance (two H₂O in an oxide). Restraints kept it within 21 Å, the anions apart, and each hydrogen on an anion near its face. That potential, with D3's dispersion, laid the sheet on the film and set the stack's height. Then r²SCAN+rVV10 relaxed its atoms for up to about eight steps at Γ, and r²SCAN at one other k-point lined up the sheet and the film's middle by the potentials at their atoms. The insulator's edges are medians over 6 cells of the glass alone, which PET-MAD quenched and r²SCAN relaxed. They are from PBE0 with 1/ε∞ of exact exchange, in one snapshot of PET-MAD's zero-point and 300 K vibrations. The sheet is cut from the 2H crystal, as r²SCAN+rVV10 relaxes that. Its edges are the free sheet's in HSE06, each moved as spin–orbit coupling moves r²SCAN's. The code is our DFT code, but for the crystal, the spin–orbit shifts and the glass's ε∞, which are VASP's.", "check_against_measurements": {"summary": "This method failed its check, against 20 barriers for holes by photoemission on MoS₂ and WS₂ of one or more layers. A change of insulator was 1.31 eV off (root mean square), where 0.5 was allowed and predicting no change gives 1.28. The values were 1.0 eV off, and the worst, one each of TiO₂ and ZnO, 2.5 eV. Three changes of channel on silica were 0.95 eV off, against 0.57. Six conduction edges by internal photoemission were from 0.4 eV too low to 1.4 eV too high. These figures are from before hydrogen was tethered to the anions in the melt. The channel's gap, which the barrier for electrons subtracts, is unchecked, as are the density, the permittivity and the bonds.", "properties": {}}, "caveats": ["The barriers rest on the dipoles of the film's faces, which the potential and the assumed amount of hydrogen set, and the standard errors leave that out. The potential feels no long-range field, and nothing keeps a film unpolarised. So a stack's barriers are for the film's middle, between faces whose own can differ by 2 eV. An insulator that is grown on a sheet may meet it quite differently, and its screening of the sheet's gap isn't included.", "A stack has a gap if r²SCAN gives it over 0.3 eV at its one k-point. The others are averaged in, and the mean is unsound if they are the majority.", "By our own rule, a cell is partly crystallised if its cations' strongest Bragg peak is over half a perfect crystal's. Glassy ones have 0.15 to 0.4 of it, and some lie between.", "The hybrid's gaps of these glasses can miss those of real films by about 2 eV either way. Silica's is 9.9 eV against a measured 8.9 (Afanas'ev and Stesmans, 2000).", "The quick quench leaves defects in some films, such as molecules of water, or silicon with under four anions."], "this_stack": {"electron_barrier_ev": 3.02, "hole_barrier_ev": 5.99, "r2scan_gap_at_one_k_point_ev": 1.536}, "mean_of_all_stacks": {"electron_barrier_ev": 3.037, "hole_barrier_ev": 5.974, "percent_with_a_gap": 100.0}, "partly_crystallised": false, "strongest_bragg_peak_of_the_cations": 0.118, "closest_pair_across_without_hydrogen": {"atoms": "Te–O", "angstrom": 3.23}, "hydrogens_on_no_anion": 0, "quench_ps": 14.1, "structure_from_learned_potential": {"lattice_angstrom": [[12.271, 0.0, 0.0], [-6.135, 10.627, 0.0], [0.0, 0.0, 28.279]], "sites_fractional": [["Mo", 0.1606, 0.6676, 0.0578], ["Te", 0.8281, 0.3335, 0.994], ["Te", 0.8264, 0.3341, 0.1203], ["Mo", 0.328, 0.0012, 0.0571], ["Te", 0.9942, 0.6672, 0.9938], ["Te", 0.9937, 0.6677, 0.1209], ["Mo", 0.1606, 0.1682, 0.0579], ["Te", 0.8255, 0.8326, 0.9942], ["Te", 0.8278, 0.8338, 0.1218], ["Mo", 0.3281, 0.5005, 0.0586], ["Te", 0.9926, 0.1653, 0.9955], ["Te", 0.9935, 0.1667, 0.1217], ["Mo", 0.4938, 0.8337, 0.058], ["Te", 0.1618, 0.5007, 0.9948], ["Te", 0.1607, 0.501, 0.1216], ["Mo", 0.4943, 0.3337, 0.0577], ["Te", 0.1601, 0.001, 0.994], ["Te", 0.1601, 0.0007, 0.1196], ["Mo", 0.6608, 0.6671, 0.0583], ["Te", 0.3269, 0.3336, 0.9946], ["Te", 0.3278, 0.3331, 0.1217], ["Mo", 0.8262, 0.999, 0.0582], ["Te", 0.4942, 0.6665, 0.9947], ["Te", 0.4945, 0.668, 0.1219], ["Mo", 0.6603, 0.1665, 0.0571], ["Te", 0.3276, 0.8335, 0.9941], ["Te", 0.3268, 0.8348, 0.1213], ["Mo", 0.8271, 0.5011, 0.0571], ["Te", 0.4946, 0.1677, 0.9936], ["Te", 0.4941, 0.1664, 0.121], ["Mo", 0.9926, 0.8334, 0.0572], ["Te", 0.6599, 0.5006, 0.9938], ["Te", 0.6609, 0.5001, 0.1214], ["Mo", 0.9943, 0.3338, 0.0582], ["Te", 0.6608, 0.9988, 0.994], ["Te", 0.6598, 0.0007, 0.1213], ["B", 0.3762, 0.5678, 0.7058], ["O", 0.2952, 0.5465, 0.563], ["B", 0.6864, 0.9524, 0.2689], ["B", 0.2625, 0.796, 0.5146], ["O", 0.5766, 0.6212, 0.2588], ["O", 0.7174, 0.174, 0.505], ["B", 0.8137, 0.2414, 0.5363], ["O", 0.7378, 0.2297, 0.3009], ["B", 0.3186, 0.6652, 0.5548], ["O", 0.2719, 0.2372, 0.5966], ["B", 0.1046, 0.5372, 0.806], ["B", 0.8615, 0.1747, 0.241], ["B", 0.7602, 0.2859, 0.2579], ["O", 0.1703, 0.3269, 0.5546], ["B", 0.5438, 0.3609, 0.7399], ["B", 0.907, 0.9909, 0.7231], ["B", 0.9383, 0.6177, 0.7012], ["O", 0.639, 0.9901, 0.7802], ["B", 0.5737, 0.7677, 0.8579], ["B", 0.4181, 0.2091, 0.4133], ["B", 0.1881, 0.8851, 0.3664], ["B", 0.1074, 0.2017, 0.7257], ["O", 0.8777, 0.0163, 0.899], ["B", 0.6499, 0.206, 0.3344], ["O", 0.7587, 0.9559, 0.6331], ["O", 0.8475, 0.3526, 0.4316], ["B", 0.8776, 0.7684, 0.7205], ["B", 0.6398, 0.3652, 0.6608], ["O", 0.551, 0.1689, 0.8281], ["B", 0.0748, 0.9632, 0.4224], ["B", 0.3167, 0.7406, 0.7029], ["B", 0.9666, 0.9423, 0.2835], ["B", 0.6572, 0.045, 0.5034], ["O", 0.5614, 0.5229, 0.6159], ["B", 0.5986, 0.2926, 0.8161], ["O", 0.5047, 0.856, 0.3766], ["O", 0.7661, 0.9376, 0.4036], ["O", 0.5651, 0.8455, 0.6742], ["O", 0.1418, 0.5013, 0.6596], ["O", 0.6093, 0.3255, 0.7693], ["O", 0.0307, 0.9765, 0.529], ["B", 0.4488, 0.0647, 0.811], ["B", 0.3052, 0.8788, 0.295], ["O", 0.818, 0.021, 0.7381], ["B", 0.7916, 0.9491, 0.865], ["O", 0.5875, 0.9733, 0.5407], ["O", 0.9138, 0.7106, 0.6872], ["B", 0.5595, 0.6472, 0.4252], ["O", 0.4053, 0.0962, 0.3952], ["O", 0.5291, 0.1731, 0.3207], ["O", 0.8676, 0.8703, 0.7096], ["O", 0.0948, 0.4792, 0.8495], ["O", 0.5859, 0.0478, 0.6755], ["O", 0.3795, 0.3255, 0.5253], ["O", 0.0568, 0.4333, 0.3584], ["O", 0.9859, 0.5641, 0.6716], ["B", 0.0978, 0.3844, 0.6414], ["O", 0.1106, 0.9338, 0.8081], ["B", 0.7508, 0.0274, 0.4269], ["B", 0.2292, 0.4434, 0.5345], ["O", 0.2019, 0.951, 0.221], ["B", 0.8561, 0.905, 0.3969], ["O", 0.386, 0.1487, 0.2343], ["O", 0.7586, 0.057, 0.2424], ["O", 0.0665, 0.2977, 0.8912], ["B", 0.0173, 0.5064, 0.3357], ["O", 0.1087, 0.9253, 0.3819], ["B", 0.7073, 0.508, 0.8434], ["O", 0.6949, 0.4385, 0.6223], ["O", 0.7629, 0.6257, 0.5782], ["O", 0.4479, 0.2801, 0.3712], ["O", 0.2027, 0.9604, 0.6942], ["O", 0.6422, 0.2551, 0.6634], ["O", 0.2684, 0.6024, 0.3541], ["O", 0.9354, 0.0267, 0.3051], ["O", 0.8944, 0.4737, 0.3367], ["B", 0.2571, 0.7985, 0.4347], ["O", 0.2145, 0.4286, 0.4042], ["B", 0.8531, 0.5467, 0.3593], ["B", 0.9869, 0.0919, 0.263], ["B", 0.2227, 0.9987, 0.7998], ["B", 0.1054, 0.5847, 0.6734], ["O", 0.9154, 0.5641, 0.5616], ["O", 0.3986, 0.8694, 0.7017], ["O", 0.4234, 0.2417, 0.4583], ["O", 0.0301, 0.0777, 0.7176], ["B", 0.2084, 0.3017, 0.5982], ["O", 0.2315, 0.2401, 0.7341], ["O", 0.9604, 0.1122, 0.6121], ["O", 0.3276, 0.4641, 0.7349], ["O", 0.8299, 0.8083, 0.3665], ["B", 0.334, 0.3572, 0.7395], ["B", 0.8359, 0.4567, 0.4401], ["O", 0.98, 0.1895, 0.2447], ["O", 0.3453, 0.0737, 0.7965], ["O", 0.2151, 0.8057, 0.3911], ["B", 0.7549, 0.9974, 0.7792], ["O", 0.8117, 0.1494, 0.4123], ["O", 0.6316, 0.9573, 0.3104], ["B", 0.2569, 0.4194, 0.4475], ["O", 0.8801, 0.3676, 0.5381], ["O", 0.3547, 0.7744, 0.4391], ["O", 0.4415, 0.3627, 0.7567], ["O", 0.2319, 0.9138, 0.321], ["O", 0.2519, 0.1036, 0.5314], ["O", 0.1981, 0.7017, 0.6877], ["O", 0.8501, 0.2775, 0.2311], ["O", 0.6889, 0.8378, 0.8788], ["O", 0.9386, 0.8266, 0.2942], ["B", 0.8708, 0.9862, 0.6121], ["O", 0.8187, 0.5575, 0.8202], ["B", 0.857, 0.6174, 0.7776], ["O", 0.6458, 0.7329, 0.6362], ["B", 0.8834, 0.6552, 0.5669], ["O", 0.183, 0.3411, 0.6391], ["O", 0.2254, 0.6827, 0.5357], ["O", 0.8931, 0.896, 0.5951], ["O", 0.1568, 0.0138, 0.4592], ["O", 0.641, 0.3798, 0.8513], ["O", 0.3173, 0.7761, 0.3046], ["O", 0.8489, 0.6381, 0.3338], ["O", 0.4769, 0.6847, 0.4267], ["B", 0.5367, 0.9224, 0.8084], ["B", 0.548, 0.612, 0.6399], ["B", 0.5627, 0.849, 0.3367], ["O", 0.6615, 0.5833, 0.8581], ["O", 0.6668, 0.9842, 0.4641], ["O", 0.6784, 0.2198, 0.381], ["B", 0.4582, 0.1775, 0.3566], ["B", 0.5964, 0.7309, 0.2776], ["O", 0.1365, 0.659, 0.8033], ["B", 0.4664, 0.8812, 0.5447], ["O", 0.3721, 0.9537, 0.2581], ["O", 0.063, 0.2859, 0.7268], ["B", 0.5542, 0.1383, 0.6763], ["O", 0.8443, 0.1707, 0.5648], ["O", 0.222, 0.4584, 0.4867], ["B", 0.3021, 0.2196, 0.5514], ["O", 0.6646, 0.8389, 0.251], ["B", 0.5187, 0.9218, 0.6846], ["O", 0.9632, 0.9625, 0.4236], ["B", 0.8774, 0.4744, 0.5278], ["O", 0.3541, 0.6611, 0.7199], ["O", 0.908, 0.5705, 0.7464], ["B", 0.3812, 0.3162, 0.4772], ["O", 0.3338, 0.3689, 0.4474], ["O", 0.3725, 0.9009, 0.5277], ["B", 0.445, 0.7724, 0.4121], ["O", 0.436, 0.7663, 0.5642], ["O", 0.5154, 0.8182, 0.8329], ["O", 0.8122, 0.9912, 0.8197], ["B", 0.542, 0.5535, 0.8706], ["B", 0.658, 0.8459, 0.6475], ["B", 0.7809, 0.2421, 0.4084], ["O", 0.4423, 0.9515, 0.8101], ["O", 0.5876, 0.4027, 0.6954], ["B", 0.3162, 0.0303, 0.6915], ["B", 0.23, 0.6666, 0.3249], ["O", 0.084, 0.4692, 0.765], ["O", 0.5511, 0.7372, 0.3214], ["B", 0.0765, 0.3543, 0.7661], ["B", 0.321, 0.0212, 0.2381], ["B", 0.6743, 0.5314, 0.605], ["O", 0.1046, 0.6172, 0.3145], ["O", 0.0278, 0.015, 0.2424], ["O", 0.699, 0.3454, 0.2425], ["O", 0.84, 0.7156, 0.7651], ["O", 0.8435, 0.4998, 0.4847], ["B", 0.9295, 0.202, 0.6004], ["O", 0.4431, 0.5736, 0.6669], ["B", 0.9671, 0.885, 0.5621], ["O", 0.0782, 0.3008, 0.8092], ["O", 0.4353, 0.1179, 0.6891], ["O", 0.6293, 0.6038, 0.4274], ["O", 0.8246, 0.5293, 0.4058], ["O", 0.9738, 0.7772, 0.5591], ["B", 0.8727, 0.7581, 0.3341], ["B", 0.1438, 0.0283, 0.5067], ["O", 0.9812, 0.3164, 0.6222], ["B", 0.08, 0.3609, 0.8498], ["B", 0.1801, 0.4873, 0.3729], ["O", 0.505, 0.641, 0.866], ["O", 0.4577, 0.4365, 0.887], ["O", 0.1996, 0.8025, 0.4753], ["H", 0.5331, 0.5513, 0.2801], ["H", 0.7285, 0.3861, 0.2123], ["H", 0.1537, 0.9937, 0.2206], ["H", 0.4646, 0.1861, 0.2515], ["H", 0.9463, 0.095, 0.8875], ["H", 0.0644, 0.3455, 0.9179], ["H", 0.3763, 0.4279, 0.8924], ["H", 0.1459, 0.6994, 0.8333]]}, "structure_after_r2scan": {"lattice_angstrom": [[12.271, 0.0, 0.0], [-6.135, 10.627, 0.0], [0.0, 0.0, 28.279]], "sites_fractional": [["Mo", 0.0944, 0.6673, 0.0584], ["Te", 0.7616, 0.3338, 0.9947], ["Te", 0.759, 0.3329, 0.1212], ["Mo", 0.2608, 0.9993, 0.0576], ["Te", 0.9279, 0.6673, 0.9946], ["Te", 0.9278, 0.6668, 0.1222], ["Mo", 0.094, 0.167, 0.0583], ["Te", 0.7592, 0.8307, 0.9957], ["Te", 0.7611, 0.8332, 0.1226], ["Mo", 0.2616, 0.4999, 0.0591], ["Te", 0.9271, 0.167, 0.995], ["Te", 0.9271, 0.1657, 0.122], ["Mo", 0.4274, 0.8328, 0.0582], ["Te", 0.0944, 0.4998, 0.9961], ["Te", 0.0941, 0.5003, 0.1224], ["Mo", 0.4287, 0.3333, 0.0581], ["Te", 0.093, 0.9997, 0.9945], ["Te", 0.0946, 0.0001, 0.121], ["Mo", 0.5936, 0.6656, 0.0593], ["Te", 0.2618, 0.3336, 0.9953], ["Te", 0.2617, 0.3324, 0.1222], ["Mo", 0.7607, 0.9992, 0.0584], ["Te", 0.4277, 0.6657, 0.9952], ["Te", 0.4274, 0.6672, 0.1227], ["Mo", 0.5939, 0.1654, 0.0575], ["Te", 0.2611, 0.8326, 0.9943], ["Te", 0.2612, 0.8336, 0.1218], ["Mo", 0.7612, 0.5009, 0.0582], ["Te", 0.4277, 0.1665, 0.994], ["Te", 0.4275, 0.1654, 0.1208], ["Mo", 0.927, 0.8327, 0.0585], ["Te", 0.5947, 0.501, 0.9947], ["Te", 0.5944, 0.4988, 0.1224], ["Mo", 0.9271, 0.3327, 0.0589], ["Te", 0.5945, 0.9983, 0.9942], ["Te", 0.5939, 0.9998, 0.1218], ["B", 0.3811, 0.583, 0.709], ["O", 0.3072, 0.5423, 0.566], ["B", 0.7112, 0.9501, 0.2775], ["B", 0.2772, 0.7961, 0.5194], ["O", 0.6344, 0.6261, 0.2824], ["O", 0.7208, 0.1724, 0.5097], ["B", 0.8134, 0.2442, 0.5417], ["O", 0.7655, 0.2361, 0.3075], ["B", 0.3317, 0.6612, 0.5577], ["O", 0.3005, 0.2389, 0.6024], ["B", 0.1091, 0.5628, 0.796], ["B", 0.8726, 0.1696, 0.2449], ["B", 0.7722, 0.28, 0.2623], ["O", 0.2001, 0.3228, 0.557], ["B", 0.5378, 0.3586, 0.7207], ["B", 0.9291, 0.9831, 0.7191], ["B", 0.9398, 0.6033, 0.6882], ["O", 0.6359, 0.945, 0.7723], ["B", 0.5516, 0.7324, 0.8575], ["B", 0.4416, 0.1877, 0.4225], ["B", 0.2161, 0.8912, 0.3707], ["B", 0.1175, 0.2126, 0.7306], ["O", 0.8617, 0.976, 0.8963], ["B", 0.6765, 0.1972, 0.3415], ["O", 0.7672, 0.964, 0.6341], ["O", 0.8661, 0.354, 0.439], ["B", 0.9052, 0.7741, 0.7023], ["B", 0.6099, 0.3595, 0.6369], ["O", 0.5678, 0.1504, 0.8018], ["B", 0.1017, 0.9707, 0.426], ["B", 0.3233, 0.7529, 0.6997], ["B", 0.9953, 0.9524, 0.2912], ["B", 0.6721, 0.0444, 0.508], ["O", 0.5477, 0.5467, 0.6074], ["B", 0.5868, 0.2675, 0.7902], ["O", 0.5303, 0.8675, 0.3857], ["O", 0.7909, 0.9396, 0.4095], ["O", 0.563, 0.8573, 0.6669], ["O", 0.169, 0.5061, 0.6593], ["O", 0.5864, 0.2934, 0.7428], ["O", 0.0514, 0.9995, 0.5296], ["B", 0.4573, 0.0417, 0.7976], ["B", 0.3357, 0.8903, 0.2983], ["O", 0.8165, 0.9684, 0.7345], ["B", 0.775, 0.9064, 0.8629], ["O", 0.6015, 0.9695, 0.5446], ["O", 0.9424, 0.7104, 0.6721], ["B", 0.6062, 0.6856, 0.4427], ["O", 0.4358, 0.0758, 0.4069], ["O", 0.5515, 0.1513, 0.3301], ["O", 0.9293, 0.8913, 0.6913], ["O", 0.1225, 0.5261, 0.8409], ["O", 0.5814, 0.06, 0.6661], ["O", 0.4142, 0.323, 0.5316], ["O", 0.1055, 0.4503, 0.3701], ["O", 0.9987, 0.5492, 0.6652], ["B", 0.1226, 0.3882, 0.6417], ["O", 0.122, 0.8944, 0.8061], ["B", 0.7796, 0.0302, 0.434], ["B", 0.2552, 0.4395, 0.537], ["O", 0.2352, 0.9781, 0.2222], ["B", 0.88, 0.906, 0.4016], ["O", 0.4209, 0.1663, 0.2439], ["O", 0.7737, 0.0497, 0.248], ["O", 0.1401, 0.3746, 0.8894], ["B", 0.0606, 0.518, 0.3463], ["O", 0.1379, 0.933, 0.3863], ["B", 0.6618, 0.48, 0.8224], ["O", 0.6573, 0.4358, 0.5985], ["O", 0.7438, 0.6408, 0.5662], ["O", 0.4591, 0.2498, 0.3791], ["O", 0.207, 0.9587, 0.7092], ["O", 0.6081, 0.2473, 0.6355], ["O", 0.3137, 0.6211, 0.3598], ["O", 0.9527, 0.028, 0.3132], ["O", 0.9371, 0.4811, 0.3503], ["B", 0.2772, 0.8028, 0.4398], ["O", 0.2786, 0.4479, 0.4065], ["B", 0.883, 0.5485, 0.367], ["B", 0.0047, 0.0978, 0.2715], ["B", 0.2287, 0.9665, 0.7921], ["B", 0.1215, 0.5837, 0.6689], ["O", 0.8946, 0.5722, 0.5576], ["O", 0.4009, 0.8828, 0.6971], ["O", 0.4545, 0.2301, 0.4668], ["O", 0.0422, 0.0874, 0.7261], ["B", 0.2342, 0.3009, 0.602], ["O", 0.2439, 0.2567, 0.7375], ["O", 0.971, 0.1149, 0.6135], ["O", 0.3302, 0.4804, 0.7387], ["O", 0.8545, 0.809, 0.3717], ["B", 0.3442, 0.3763, 0.7387], ["B", 0.825, 0.4397, 0.4441], ["O", 0.9926, 0.1925, 0.2536], ["O", 0.3503, 0.0501, 0.7892], ["O", 0.2371, 0.8073, 0.3955], ["B", 0.7505, 0.9496, 0.775], ["O", 0.8476, 0.1546, 0.4227], ["O", 0.6544, 0.9604, 0.3181], ["B", 0.3022, 0.4221, 0.4506], ["O", 0.858, 0.3677, 0.5496], ["O", 0.375, 0.7799, 0.4463], ["O", 0.4618, 0.3913, 0.7441], ["O", 0.2662, 0.9265, 0.3266], ["O", 0.2717, 0.1037, 0.5368], ["O", 0.2078, 0.7063, 0.68], ["O", 0.853, 0.2663, 0.2325], ["O", 0.6675, 0.8016, 0.8777], ["O", 0.9739, 0.8378, 0.3016], ["B", 0.8737, 0.9917, 0.6094], ["O", 0.7704, 0.5458, 0.7977], ["B", 0.8289, 0.6037, 0.7571], ["O", 0.6577, 0.7412, 0.6459], ["B", 0.8631, 0.6642, 0.5561], ["O", 0.2032, 0.3395, 0.6417], ["O", 0.2391, 0.6805, 0.539], ["O", 0.8796, 0.9029, 0.5831], ["O", 0.184, 0.0236, 0.4628], ["O", 0.6063, 0.351, 0.8248], ["O", 0.3512, 0.7898, 0.3092], ["O", 0.9015, 0.6523, 0.3431], ["O", 0.5106, 0.704, 0.4391], ["B", 0.5328, 0.8871, 0.8013], ["B", 0.5491, 0.6259, 0.6417], ["B", 0.5897, 0.8566, 0.3466], ["O", 0.6138, 0.5429, 0.8457], ["O", 0.6923, 0.9862, 0.4703], ["O", 0.7067, 0.2096, 0.3881], ["B", 0.48, 0.152, 0.3661], ["B", 0.6387, 0.7344, 0.2947], ["O", 0.1162, 0.6732, 0.786], ["B", 0.4805, 0.8781, 0.549], ["O", 0.3938, 0.9608, 0.2601], ["O", 0.0704, 0.294, 0.7279], ["B", 0.5348, 0.1376, 0.6583], ["O", 0.8611, 0.1799, 0.5655], ["O", 0.2586, 0.4554, 0.489], ["B", 0.3296, 0.2197, 0.5572], ["O", 0.7011, 0.8371, 0.2654], ["B", 0.5189, 0.935, 0.6778], ["O", 0.9891, 0.967, 0.4273], ["B", 0.8472, 0.4648, 0.5318], ["O", 0.364, 0.681, 0.7214], ["O", 0.873, 0.5443, 0.7283], ["B", 0.4158, 0.3098, 0.4835], ["O", 0.3732, 0.3645, 0.4525], ["O", 0.3862, 0.9, 0.5341], ["B", 0.472, 0.7843, 0.4213], ["O", 0.4502, 0.7612, 0.5664], ["O", 0.5031, 0.7833, 0.8273], ["O", 0.8015, 0.9417, 0.8165], ["B", 0.4982, 0.5122, 0.8643], ["B", 0.6653, 0.8557, 0.6488], ["B", 0.8098, 0.2417, 0.4163], ["O", 0.4466, 0.9271, 0.8026], ["O", 0.5711, 0.3987, 0.6753], ["B", 0.3081, 0.0243, 0.6896], ["B", 0.2689, 0.6804, 0.3307], ["O", 0.0873, 0.4832, 0.7579], ["O", 0.5836, 0.7449, 0.3358], ["B", 0.0921, 0.3755, 0.7642], ["B", 0.3512, 0.039, 0.2421], ["B", 0.6502, 0.543, 0.5903], ["O", 0.142, 0.6249, 0.3219], ["O", 0.0581, 0.0307, 0.2522], ["O", 0.705, 0.3355, 0.2496], ["O", 0.8434, 0.7182, 0.7441], ["O", 0.7994, 0.466, 0.4879], ["B", 0.9482, 0.2093, 0.6006], ["O", 0.4473, 0.5835, 0.6704], ["B", 0.9622, 0.8961, 0.5529], ["O", 0.1116, 0.3414, 0.8084], ["O", 0.4122, 0.1079, 0.669], ["O", 0.6876, 0.6585, 0.4497], ["O", 0.8154, 0.5091, 0.4078], ["O", 0.9565, 0.7834, 0.5451], ["B", 0.9094, 0.7663, 0.3408], ["B", 0.1659, 0.039, 0.5098], ["O", 0.0082, 0.326, 0.6204], ["B", 0.1252, 0.4162, 0.8467], ["B", 0.2318, 0.5052, 0.3794], ["O", 0.4739, 0.609, 0.8694], ["O", 0.4103, 0.3923, 0.875], ["O", 0.2168, 0.806, 0.4798], ["H", 0.5876, 0.5585, 0.3042], ["H", 0.7161, 0.3593, 0.2166], ["H", 0.1944, 0.0276, 0.2196], ["H", 0.5017, 0.1991, 0.2591], ["H", 0.9357, 0.0462, 0.8829], ["H", 0.1408, 0.4265, 0.9154], ["H", 0.332, 0.3847, 0.8859], ["H", 0.1254, 0.7297, 0.8115]]}, "definitions": "The barrier for holes is the channel's valence edge less the insulator's, and that for electrons is the insulator's conduction edge less the channel's. By our own rule, the glass's valence edge passes over one filled level for every 20 anions, which in oxides usually puts it 0.2 to 0.7 eV under the highest, and with nitrogen can put it further. Its conduction edge passes over up to as many empty levels that are spread over fewer than ten atoms.", "run_times": ["r²SCAN and HSE06 on the channel in our DFT code, 2 runs (3 to 12 atoms): 17 to 235 s each on 16 vCPUs (AMD EPYC, Intel Xeon).", "melt, quench and vibrations of the glass with PET-MAD, 6 runs (130 atoms): 1,594 to 1,760 s each on 4 vCPUs (Intel Xeon).", "r²SCAN relaxation of the glass in our DFT code, 6 runs (130 atoms): 505 to 1,236 s each on 16 vCPUs (AMD EPYC, Intel Xeon).", "levels of the glass in our DFT code, once with HSE06 and twice with dielectric-dependent PBE0, 6 runs (130 atoms): 222 to 370 s each on 16 vCPUs (AMD EPYC, Intel Xeon).", "melt and quench of the film with PET-MAD, 16 runs (192 atoms): 2,546 to 3,431 s each on 4 vCPUs (AMD EPYC).", "relaxation of the sheet on the film with PET-MAD and D3, 16 runs (228 atoms): 662 to 949 s each on 4 vCPUs (AMD EPYC).", "r²SCAN+rVV10 relaxation of the stack in our DFT code, 16 runs (228 atoms): 92 to 253 s each on 16 vCPUs (AMD EPYC, Intel Xeon)."]}